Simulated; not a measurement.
{"formula": "BaCu2O4", "space_group": "I4_1/a", "property": "band gap", "method": {"name": "HSE06, without phonons or spin–orbit coupling, but for the values that name the coupling", "program": "dft", "known_error": "In our one test on a compound with trivalent Cu, Ag or Au, the mixed-valent AgO, HSE06's gap was a few tenths of an eV narrower than the measured one, though it often overstates other metals' gaps between d levels."}, "notes": ["If this gap lies between the filled and the empty d levels of Cu, HSE06 may overstate it, since in pyrite it sets such levels over 1 eV farther apart than GW does (Zhang and Jiang, 2021, Front. Chem. 9, 747972).", "HSE06's band edges were sought on its k-mesh, at points where the ground state's bands lie at or near their edges, and where its own levels pointed to a narrower gap. So a place that symmetry doesn't fix is usually taken from those bands, and is only rough.", "Coordinates of k are in the reciprocal axes of the conventional cell."], "caution": "The crystal's structure or ground state is in some doubt; see the notes after the results.", "structure": {"origin_choice": 2, "cell": {"a": 6.27, "c": 9.456}, "sites": [["Ba", "4a", 0, 0.25, 0.125], ["Cu", "8d", 0, 0, 0.5], ["O", "16f", 0.1462, 0.0058, 0.6682]], "relaxed_in": "r²SCAN", "starting_structure": "a calculated one, made by putting other elements into a structure from the Materials Project or the Crystallography Open Database and relaxing it with the learned potential PET-OMat"}, "values": {"band_gap_eV": 2.23, "gap_type": "indirect, but nearly direct", "valence_top_at": "near k = (0.4, 0, 0)", "conduction_bottom_at": "Γ", "least_direct_gap_eV": 2.25, "least_direct_gap_at": "near k = (0.4, 0, 0)", "band_gap_with_spin_orbit_eV": 2.23}, "ground_state": {"method": "r²SCAN", "program": "dft", "energy_above_hull_meV_per_atom": 42, "band_gap_eV": 1.01, "magnetic_order": "none"}, "notes_on_the_results": {"notes": ["Spin–orbit coupling doesn't change the gap in r²SCAN on this structure, and so is taken not to change HSE06's.", "In hindsight, the test on AgO probably shows no error of HSE06's.", "The remaining notes are on the crystal's structure and ground state.", "The crystal lies 42 meV per atom above another structure of this formula, one from our own calculations in space group Cmmm."]}, "run_times": {"this_property": ["HSE06 single point with band energies (14 atoms, 75 k-points, bands at 7 k-points): 27 s on 16 vCPUs (AMD EPYC).", "r²SCAN+SOC single point with band energies (14 atoms, 4×4×4 k-mesh, with a search for the band edges over many further k-points): 13 s on 16 vCPUs (AMD EPYC).", "Together these used 11 vCPU-minutes.", "Of these, the runs added for a study of the band edges with spin–orbit coupling (methods run: r²SCAN+SOC) used 3.5 vCPU-minutes.", "A calculation may also rest on runs that weren't added for it."]}}